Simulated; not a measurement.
{"formula": "Li2TeS3", "space_group": "P2_1/c", "property": "orbital make-up of the electronic states", "method": {"name": "r²SCAN, with Löwdin's projections of the states", "program": "our DFT code", "known_error": "In our tests on 61 crystals, our DFT code and VASP agreed within 0.05 eV on a centre and 1 point on a share nine times in ten, but another choice of orbitals often changes a share by 10 to 60% of itself, and typically moves a centre by 0.1 eV, or by 0.3 for an early metal's d and 0.7 for a metal's p."}, "notes": ["Our DFT code projects the states on free atoms' orbitals, made orthogonal by Löwdin's method, and our own script averages over energy, so counts and shares are approximate.", "A shell's centre is the mean energy of the middle 80% of its filled states, over all its element's atoms, and its marks are the means around their 10% and 90% points. Its count includes its share of the bonds, so a formally empty shell has one too.", "Energies are from the valence-band top, and states are counted down to −17 eV. A shell may have gaps between its marks, so its centre is a mean and needn't be a level. Weight in a distant band can pull a mark far out, and the centre too.", "The shares of the highest filled and the lowest empty state are means over any states that are degenerate with them. Those within 0.3 eV can differ, since a flatter band nearby can outweigh that state.", "The rest of the states lies in shells that aren't named, such as most elements' outer s, or in no orbital, as between the atoms. Most metals' empty p shells aren't projected on, so their neighbours' counts and shares take in part of that weight.", "These states are calculated without spin–orbit coupling, which would split Te 5p.", "The remaining notes are on the crystal's structure and ground state.", "The gap in r²SCAN is typically 20 to 30% too narrow, by our tests."], "structure": {"cell": {"a": 5.434, "b": 11.554, "c": 7.893, "beta": 91.65}, "sites": [["Li", "4e", 0.2357, 0.0862, 0.37], ["Li", "4e", 0.258, 0.7273, 0.3548], ["Te", "4e", 0.2837, 0.0874, 0.8172], ["S", "4e", 0.2294, 0.2445, 0.6238], ["S", "4e", 0.2561, 0.5718, 0.1303], ["S", "4e", 0.2826, 0.599, 0.6368]], "relaxed_in": "r²SCAN", "starting_structure": "a calculated one from the Materials Project"}, "values": {"filled_shells": {"Te 5s": {"electrons_per_atom": 1.8, "centre_eV": -11.79, "lower_mark_eV": -14.9, "upper_mark_eV": -4.6}, "Te 5p": {"electrons_per_atom": 3.1, "centre_eV": null, "lower_mark_eV": null, "upper_mark_eV": -2.1}, "S 3p": {"electrons_per_atom": 4.9, "centre_eV": -2.15, "lower_mark_eV": -5.0, "upper_mark_eV": -0.7}}, "shares_within_0.3_eV_of_the_valence_band_top_percent": {"S 3p": 76, "Te 5p": 12, "Te 5s": 9, "the rest": 3}, "shares_within_0.3_eV_of_the_conduction_band_bottom_percent": {"Te 5p": 44, "S 3p": 38, "Te 5s": 5, "the rest": 13}, "shares_of_the_highest_filled_state_percent": {"S 3p": 74, "Te 5p": 14, "Te 5s": 9, "the rest": 3}, "shares_of_the_lowest_empty_state_percent": {"Te 5p": 44, "S 3p": 38, "Te 5s": 5, "the rest": 13}}, "ground_state": {"method": "r²SCAN", "program": "our DFT code", "energy_above_hull_meV_per_atom": 0, "magnetic_order": "none"}, "notes_on_the_results": {"notes": ["Part of Te 5p lies far down, among the s bands, which pull its lower mark down to −12.3 eV, and can pull its centre too, which comes out at −5.25 eV, so neither is given as a value."]}, "run_times": {"this_property": ["Our DFT code, r²SCAN single point with density of states (24 atoms, 60 k-points, 350-point k-mesh for the density of states): 39 s on 16 vCPUs (AMD EPYC)."]}}